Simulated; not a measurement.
{"formula": "Ca2CuO3", "space_group": "Immm", "property": "relaxed structure and ground state", "method": {"name": "MS2", "program": "VASP 6.6.1", "in_general": "The crystal is relaxed with density functional theory in VASP, a plane-wave PAW code, using MS2, a meta-GGA functional, with spin. DFT starts from a learned potential's guess (PET-MAD or PET-OMat) where that lies near the starting structure, and from the starting structure too where the guess goes far. A few collinear magnetic orders are tried wherever a moment survives, and the relaxation keeps the starting symmetry unless such an order lowers it. All this is at 0 K, for perfectly ordered crystals, without zero-point energy, spin–orbit coupling, a Hubbard U or long-range dispersion forces. VASP gives the energies, forces and stresses, and our own optimiser moves the atoms and the cell, with the stress corrected for the finite cutoff. In our tests, runs on one structure settled in states up to 0.17 eV per atom apart, and volumes were up to 8% too small."}, "values": {"volume_Å3_per_atom": 12.43, "density_g_per_cm3": 4.27, "formation_energy_eV_per_atom": -2.264, "band_gap_eV": 1.55, "least_direct_gap_eV": 1.76, "magnetic_order": "antiferromagnetic", "net_spin_moment_μB_per_formula_unit": 0.0, "largest_atomic_spin_moment_μB": 0.54}, "structure": {"cell": {"a": 3.251, "b": 3.782, "c": 12.127}, "sites": [["Ca", "4i", 0, 0, 0.3507], ["Cu", "2a", 0, 0, 0], ["O", "2d", 0.5, 0, 0.5], ["O", "4i", 0, 0, 0.1605]], "relaxed_in": "MS2", "starting_structure": "a measured one from the Crystallography Open Database", "before_relaxation": {"space_group": "Immm", "cell": {"a": 3.259, "b": 3.779, "c": 12.239}, "sites": [["Ca", "4i", 0, 0, 0.35], ["Cu", "2a", 0, 0, 0], ["O", "2d", 0.5, 0, 0.5], ["O", "4i", 0, 0, 0.16]]}}, "measured": ["Measured at an unlisted temperature: a = 3.259 Å, b = 3.779 Å and c = 12.239 Å (Teske and Müller-Buschbaum, Zeitschrift für anorganische und allgemeine Chemie, 1971; COD 2002257). The relaxed volume is 1.1% smaller. In the measured cell, the relaxed fractional coordinates put every atom within 0.01 Å of its measured place."], "notes_on_the_results": {"notes": ["Relaxed Ca₂CuO₃: space group Immm, 6 atoms in the primitive cell, 12.43 Å³ per atom, 4.27 g/cm³", "Neighbours: Ca has 7 O (1 at 2.31, 2 at 2.43 and 4 at 2.50 Å). Cu has 4 O (2 at 1.89 and 2 at 1.95 Å) [CuO₄ square]. O1 has 2 Cu at 1.89 Å (180° apart) and 4 Ca at 2.43 Å. O2 has 1 Cu at 1.95 Å and 5 Ca (1 at 2.31 and 4 at 2.50 Å). The shortest Ca–Cu distance is 3.08 Å, Ca–Ca 3.25 Å and Cu–Cu 3.25 Å.", "Formation energy: −2.264 eV per atom, from fcc Ca (space group Fm-3m), fcc Cu (space group Fm-3m) and O₂ molecules.", "Magnetism: antiferromagnetic, with no net moment. Spins are opposed in all of the Cu–Cu pairs at 3.25 Å and in all at 3.78 Å. The spins form alternating (110) layers, 2.5 Å apart. The pairs that O bridges at over 140° are Cu–O–Cu at 3.78 Å (180°), all opposed. The moments within atomic spheres, whose radii are about 0.4 of each atom's shortest bond and so grow with it, are Cu ±0.54, O2 ±0.07 μB.", "This is the lowest state found from seven collinear starts. On the structure relaxed from parallel spins, rougher runs with fewer k-points give the states these energies in meV per Cu, by the share of Cu–Cu pairs that are opposed: this order (all at 3.25 Å and all at 3.80 Å), −148; half at 3.25 Å and all at 3.80 Å, −146; none at 3.25 Å and all at 3.80 Å, −144; parallel (0.1 μB on Cu), 0. With each relaxed and with the full k-points, this state lies 151 meV per Cu below parallel spins. In the list, the state at 0 is a metal.", "Band gap (MS2): 1.55 eV, indirect. The least direct gap is 1.76 eV. That is in the zone of the magnetic cell, which is twice as large as the crystal's primitive cell and folds its bands."]}, "run_times": {"this_calculation": ["VASP, MS2 single point, 7 runs (light settings): from 81 s (6 atoms, 240 k-points) to 9.0 min (12 atoms, 120 k-points, spin-polarised) on 4 vCPUs, summing to 24 min.", "VASP, MS2 single point, 7 runs (spin-polarised): from 3.1 min (12 atoms, 120 k-points, light settings) to 19 min (24 atoms, 60 k-points, light settings) on 16 vCPUs (AMD EPYC), summing to 45 min.", "The learned potential PET-OMat, finite-difference Hessian to precondition DFT's relaxation, 3 runs: from 9 s (12 atoms) to 12 s (6 atoms) on 4 vCPUs (AMD EPYC), summing to 32 s.", "VASP, MS2 relaxation, 3 runs (spin-polarised, 3 steps): from 5.1 min (6 atoms, 243 k-points) to 7.4 min (12 atoms, 32 k-points) on 16 vCPUs, summing to 18 min.", "VASP, MS2 single point with band energies (12 atoms, 135 k-points, bands at 199 k-points, spin-polarised): 14 min on 16 vCPUs (AMD EPYC).", "Together these used 22 vCPU-hours."]}}